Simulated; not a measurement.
{"formula": "Ag5ZnAl6", "space_group": "C2/m", "property": "Bader charges", "method": {"name": "r²SCAN, with Bader's analysis of the density", "program": "our DFT code", "known_error": "In our tests on over 100 crystals, our DFT code's and VASP's mean charges of an element differed by 0.01 e in the median, and by about 0.3 e at most, in perchlorates, where our DFT code's match a calculation with all the electrons."}, "notes": ["Sites are numbered by element in the order of the structure's list, and are given only where an element's atoms differ by 0.05 e or more.", "A Bader charge is not an oxidation state: in a salt it's usually smaller, and in an alloy it also counts how the atoms share the space.", "Our own script averages the atoms' charges, and gives any maximum of the density on a bond between two like atoms of a non-metal or metalloid to those atoms.", "Electrons between the atoms, as in an electride, count as an atom's unless the density has a maximum there."], "structure": {"cell": {"a": 5.022, "b": 8.83, "c": 8.948, "beta": 100.26}, "sites": [["Ag", "2a", 0, 0, 0], ["Ag", "4g", 0, 0.3325, 0], ["Ag", "4h", 0, 0.166, 0.5], ["Zn", "2d", 0, 0.5, 0.5], ["Al", "4i", 0.2534, 0, 0.749], ["Al", "8j", 0.2495, 0.3343, 0.7488]], "relaxed_in": "r²SCAN", "starting_structure": "a calculated one from the Alexandria database"}, "values": {"mean_charges_e": {"Ag": -0.82, "Zn": -0.38, "Al": 0.75}, "charges_of_unlike_sites_e": {"Ag1": -0.77, "Ag2": -0.77, "Ag3": -0.9}, "mean_basin_volumes_Å3": {"Ag": 20.3, "Zn": 16.7, "Al": 12.9}}, "ground_state": {"method": "r²SCAN", "program": "our DFT code", "energy_above_hull_meV_per_atom": 33, "magnetic_order": "none"}, "run_times": {"this_property": ["Our DFT code, r²SCAN single point with Bader charges (12 atoms, 480 k-points): 36 s on 16 vCPUs (AMD EPYC)."]}}